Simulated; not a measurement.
{"formula": "YFeCuGe2", "space_group": "I-4m2", "property": "magnetic ground state among collinear orders", "method": {"name": "r²SCAN", "program": "dft", "known_error": "On metals of V to Ni other than oxides and halides in our tests, it told rightly whether a magnet has a net moment or is an antiferromagnet in 82 of 96, made strong magnets' net moments 14% too large on average, and gave moments to 13 of 22 that have no magnetic order. Its competing phases and elements may have used any of our builds. Put on one zero, their energies agreed within 0.13 meV per atom in nine of ten, but about one magnetic run in fifty ended in another state."}, "notes": ["The moments are spins alone, and a site's is that within a sphere whose radius is about 0.4 of its atom's shortest bond.", "r²SCAN puts the magnetic metals Cr, Fe and Co too low in energy beside many of their compounds, so one that has been made can seem unstable, most of all where that element is among its competing phases.", "Plain r²SCAN's moments in the antiferromagnetic metals that we tested were about right where the measured ones are large, but 1 to 2 μB too high where those are about 2 μB or less. Plain r²SCAN also gives moments, small or large, to many metals that have no magnetic order."], "caution": "Some of these results are doubtful; see the notes after them.", "structure": {"cell": {"a": 4.063, "c": 10.172}, "sites": [["Y", "2a", 0, 0, 0], ["Fe", "2c", 0, 0.5, 0.25], ["Cu", "2d", 0, 0.5, 0.75], ["Ge", "4e", 0, 0, 0.3763]], "relaxed_in": "r²SCAN", "starting_structure": "a calculated one from the Open Quantum Materials Database"}, "values": {"magnetic_order": "antiferromagnetic", "kind_of_order_is_decided_in_this_method": true, "net_moment_μB_per_formula_unit": 0.0, "site_moments_μB": {"Fe": [2.47, -2.47]}, "list_of_orders": [{"order": "the ground state's order (spins opposed in all of the Fe–Fe pairs at 4.02 Å and half at 5.92 Å)", "energy_meV_per_magnetic_atom": -30}, {"order": "parallel spins", "energy_meV_per_magnetic_atom": 0}, {"order": "spins opposed in none of the Fe–Fe pairs at 4.02 Å and all at 5.92 Å", "energy_meV_per_magnetic_atom": 40}, {"order": "spins opposed in half of the Fe–Fe pairs at 4.02 Å and half at 5.92 Å", "energy_meV_per_magnetic_atom": 72}]}, "ground_state": {"method": "r²SCAN", "program": "dft", "energy_above_hull_meV_per_atom": 32}, "notes_on_the_results": {"notes": ["By their coarse meshes of k-points, the list's energies can be several meV off.", "Spins are opposed in all of the Fe–Fe pairs at 4.06 Å and in none at 5.75 Å. The spins form alternating (110) layers, 2.9 Å apart.", "This is the lowest state found from five collinear starts. The list's distances and energies, per Fe, are from rougher runs with fewer k-points, on the structure relaxed from parallel spins. With the two compared states relaxed and with the full k-points, this state lies 61 meV per Fe below parallel spins. The list leaves out the state without moments, which lies at +817.", "In its magnetic order, a distortion strains the crystal by up to 0.3%, which is averaged out in the structure that is given."]}}